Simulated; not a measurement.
{"formula": "BaYMg6", "space_group": "P-6m2", "property": "optical response and colour of a metal", "method": {"name": "r²SCAN", "program": "dft", "known_error": "In our tests on 21 metals, its reflectance near 633 nm missed the measured one by 4 percentage points in the median, but by 19 to 28 in copper, TiN and AuAl₂, and in an earlier test by 38 in VN."}, "notes": ["The spectrum is that of independent particles, without local fields or spin–orbit coupling. The free electrons' damping isn't calculated, but taken as 0.1 eV. The transitions between bands are smeared by 0.1 eV, and their lifetimes, which would smooth peaks and dips, are left out.", "A reflectance is a flat surface's at normal incidence, and the colour is that of its mirror reflection in daylight. They and ε are means over polarisations. The film is free-standing and has that mean ε, and the sunlight is AM1.5G. The sphere is far smaller than the wavelength, and a value for a range is a mean over photon energy.", "The lowest plasmon is taken as the first energy at which ε₁ rises through zero with an ε₂ under 2, or under 5 if that zero is sharp. The strongest peak of energy loss can lie far higher. Over 8 eV ε₁ often grazes zero, so the plasmon can be many eV wide, and another zero could have counted. Its energy hasn't been tested against measurement."], "structure": {"cell": {"a": 7.019, "c": 5.305}, "sites": [["Ba", "1a", 0, 0, 0], ["Y", "1d", "1/3", "2/3", 0.5], ["Mg", "3j", 0.5032, 0.4968, 0], ["Mg", "3k", 0.8177, 0.1823, 0.5]], "relaxed_in": "r²SCAN", "starting_structure": "a calculated one from the Alexandria database"}, "values": {"unscreened_plasma_energy_of_free_electrons_eV": 3.05, "least_unscreened_plasma_energy_over_polarisations_eV": 2.91, "polarisation_of_plasmon_and_onset": "none, as they are those of the mean ε", "lowest_plasmon_eV": 10.23, "interband_onset_eV": null, "reflectance_percent": {"450 nm": 56, "550 nm": 66, "633 nm": 73, "650 nm": 72}, "permittivity_at_633_nm": {"ε1": -15, "ε2": 14}, "interband_ε2": {"0.5 eV": 104, "0.75 eV": 63, "1 eV": 37, "1.25 eV": 26, "1.5 eV": 25, "2 eV": 12, "3 eV": 8.2, "5 eV": 3.0}, "plasmonic_quality_−ε1/ε2_at_633_nm": 1.1, "colour_CIELAB": {"L*": 85, "a*": 3, "b*": 9, "C*": 10}, "sunlight_absorbed_by_an_opaque_piece_percent": 32, "daylight_through_a_10_nm_film_percent": 37, "width_of_hyperbolic_range_eV": 0.0, "absorption_of_a_small_sphere_in_water_um2_per_um3": {"400 to 700 nm": 25, "700 to 1350 nm": 4.8}, "mean_interband_ε2_from_800_to_2500_nm": 46}, "ground_state": {"method": "r²SCAN", "program": "dft", "energy_above_hull_meV_per_atom": 108, "magnetic_order": "none"}, "notes_on_the_results": {"notes": ["The free electrons' plasma energy is 3.05 eV (3.1 across c and 2.9 along c). With the transitions between bands, the lowest plasmon lies at 10.23 eV, where the mean ε₁ rises through zero and ε₂, with the free electrons' part, is 0.17.", "The mean ε₂ of the transitions between bands is already over 1 at 0.3 eV, the lowest energy that is looked at, so no onset is given. A clear window, in which it stays under 1 just above the plasmon, is looked for only where the plasmon lies under 5 eV.", "At 633 nm, depending on the polarisation, it reflects 71% across c and 77% along c, a contrast of 5 points by the unrounded values.", "The absorption of a small sphere of it in water has no strong, clear peak between 0.5 and 5 eV, but rises to 173 μm² per μm³ by 5 eV. The sphere's plasmon needs ε₁ near −3.5 and a small ε₂."]}, "run_times": {"this_property": ["r²SCAN single point with independent-particle optics (8 atoms, 288 k-points, 114 bands, k·p interpolation between the k-points): 1.7 min on 4 vCPUs (Intel Xeon)."]}}